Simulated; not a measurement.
{"formula": "Mg3MnAu12", "space_group": "P4/mmm", "property": "relaxed structure and formation energy", "method": {"name": "r²SCAN", "program": "our DFT code", "known_error": "On magnetic metals in our tests, it missed measured formation enthalpies by 0.08 eV per atom and volumes by 2% on average. Its competing phases and elements may have used any of our builds. Put on one zero, their energies agreed within 0.13 meV per atom in nine of ten, but about one magnetic run in fifty ended in another state."}, "notes": ["A learned potential took the relaxation's first steps, and DFT finished it. No distortion of lower symmetry was looked for, except any that an order of spins or orbitals brings, so the crystal may be unstable against one.", "The values with spin–orbit coupling rest on a further run, with no atom moved and the spins started along c. All the others leave it out. In our tests on six compounds, our DFT code and VASP differed by 0.01 eV per atom on average in the coupling's effect on the formation energy.", "The hull is built from a list of measured and predicted phases of these elements, in the same method. Most of those were relaxed by a learned potential and then loosely by DFT, which in a few left the potential's cell as it was.", "In our tests the cohesive energies of 22 transition metals missed by 0.4 eV per atom on average, and a compound carries its elements' errors in proportion.", "The states at the Fermi level are averaged over about 0.1 eV.", "A label such as Mg1 counts that element's sites, in the structure's order.", "The formation energy is relative to hcp Mg, antiferromagnetic δ-Mn (lower in r²SCAN than its usual form) and fcc Au.", "Our list of phases has no other structure of this formula, so none was compared.", "r²SCAN can give a metal moments that are too large, or that the real one lacks, and can choose the wrong order."], "values": {"formation_energy_eV_per_atom": -0.339, "energy_above_hull_meV_per_atom": 27, "cohesive_energy_eV_per_atom": 3.43, "band_gap_eV": 0.0, "states_at_fermi_level_per_eV_per_atom": 0.28, "unenhanced_sommerfeld_coefficient_mJ_per_K2_per_mol_of_atoms": 0.67, "density_g_per_cm3": 15.0, "volume_Å3_per_atom": 17.24, "magnetic_order": "antiferromagnetic", "kind_of_order_is_decided_in_this_method": true, "net_moment_μB_per_formula_unit": 0.0, "formation_energy_with_spin_orbit_eV_per_atom": -0.351, "band_gap_with_spin_orbit_eV": 0.0, "states_at_fermi_level_with_spin_orbit_per_eV_per_atom": 0.3, "dimensions_of_bonding": 3, "is_polar": false, "nearest_neighbours_Å": {"Au–Au": 2.89, "Mn–Au": 2.89, "Mg–Au": 2.9}, "neighbours": {"Mg1 and Mg2": "12 Au at 2.90 to 2.91 Å [cuboctahedron]", "Mn": "12 Au (8 at 2.89 and 4 at 2.90 Å) [cuboctahedron]", "Au1, Au3 and Au4": "4 Mg at 2.90 Å and 8 Au at 2.90 to 2.91 Å [cuboctahedron]", "Au2": "8 Au at 2.89 Å and 4 Mn at 2.90 Å [cuboctahedron]", "Au5": "2 Mn at 2.89 Å, 8 Au (2 at 2.89 and 6 at 2.90 Å) and 2 Mg at 2.91 Å [cuboctahedron]"}, "lowest_mixture_of_other_formulas": [{"formula": "Mg3Au10", "space_group": "P6_3/m", "share_of_atoms": 0.812, "formation_energy_eV_per_atom": -0.382, "structure_is_by_analogy": true}, {"formula": "MnAu2", "space_group": "I4/mmm", "share_of_atoms": 0.188, "formation_energy_eV_per_atom": -0.299, "structure_is_from": "the Materials Project"}], "energy_above_that_mixture_meV_per_atom": 27}, "structure": {"cell": {"a": 4.101, "c": 16.401}, "sites": [["Mg", "1a", 0, 0, 0], ["Mg", "2g", 0, 0, 0.2507], ["Mn", "1b", 0, 0, 0.5], ["Au", "1c", 0.5, 0.5, 0], ["Au", "1d", 0.5, 0.5, 0.5], ["Au", "2h", 0.5, 0.5, 0.251], ["Au", "4i", 0, 0.5, 0.1254], ["Au", "4i", 0, 0.5, 0.3762]], "relaxed_in": "r²SCAN", "before_relaxation": {"source": "a calculated one from the Alexandria database", "space_group": "P4/mmm", "cell": {"a": 4.169, "c": 16.324}, "sites": [["Mg", "1a", 0, 0, 0], ["Mg", "2g", 0, 0, 0.251], ["Mn", "1b", 0, 0, 0.5], ["Au", "1c", 0.5, 0.5, 0], ["Au", "1d", 0.5, 0.5, 0.5], ["Au", "2h", 0.5, 0.5, 0.2514], ["Au", "4i", 0, 0.5, 0.1257], ["Au", "4i", 0, 0.5, 0.377]]}}, "run_times": {"relaxation_and_ground_state": ["The learned potential PET-OMat, first guess at the structure, which DFT may not use (16 atoms): 7 s on 4 vCPUs (AMD EPYC).", "Our DFT code, r²SCAN single point (16 atoms, 32 k-points, spin-polarised): 30 s on 4 vCPUs (Intel Xeon).", "Our DFT code, r²SCAN single point, 11 runs (spin-polarised): from 9 s (16 atoms, 256 k-points, light settings) to 2.9 min (32 atoms, 384 k-points) on 16 vCPUs, summing to 8.1 min.", "Our DFT code, r²SCAN relaxation, 3 runs (spin-polarised, 5 steps): from 26 s (16 atoms, 243 k-points) to 7.7 min (32 atoms, 384 k-points) on 16 vCPUs (Intel Xeon), summing to 9.6 min.", "Our DFT code, r²SCAN single point with band energies (32 atoms, 384 k-points, bands at 108 k-points, spin-polarised): 5.4 min on 16 vCPUs (Intel Xeon).", "Our DFT code, r²SCAN single point with density of states (32 atoms, 32 k-points, 256-point k-mesh for the density of states, spin-polarised): 85 s on 16 vCPUs (Intel Xeon).", "Our DFT code, r²SCAN+SOC single point with density of states (32 atoms, 32 k-points, 256-point k-mesh for the density of states): 4.8 min on 16 vCPUs (Intel Xeon).", "Together these used 7.8 vCPU-hours."]}}